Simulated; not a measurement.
{"formula": "CaMnSiO4", "space_group": "Pnma", "property": "refractive index and optical absorption", "method": {"name": "r²SCAN+U by independent particles, moved to HSE06's gap, without excitons, local fields, phonons or spin–orbit coupling", "program": "dft", "known_error": "We have no test on magnets, and in our tests on 54 other crystals with direct gaps over 1.2 eV, it missed the refractive index measured below the gap by 3% on average."}, "notes": ["In a magnet one shift for all transitions is crude, and those within an ion's own shell, which colour many such crystals, are missing.", "The onsets share the error of HSE06's gap. We have no test on such salts of divalent manganese, and in our tests on ten ionic halides without moments, to which it gave 4 to 6 eV, HSE06 was 1.1 to 2.6 eV narrower than the measured band gap.", "The remaining notes are on the crystal's structure and ground state.", "In our tests on oxides of divalent Mn or Ni, the gap in r²SCAN with a U was mostly too narrow, by up to 1.8 eV.", "r²SCAN+U can choose the wrong magnetic order, or give one to a crystal that really has none."], "caution": "The crystal's structure or ground state is in some doubt; see the notes after the results.", "structure": {"cell": {"a": 11.163, "b": 6.514, "c": 4.927}, "sites": [["Ca", "4c", 0.2222, 0.25, 0.4815], ["Mn", "4a", 0, 0, 0], ["Si", "4c", 0.4125, 0.25, 0.9173], ["O", "4c", 0.0466, 0.25, 0.7274], ["O", "4c", 0.4159, 0.25, 0.2467], ["O", "8d", 0.1538, 0.5492, 0.2836]], "relaxed_in": "r²SCAN+U (U = 1.7 eV on Mn)", "starting_structure": "a calculated one from the Materials Project"}, "values": {"refractive_index_at_long_wavelengths": 1.71, "electronic_permittivity": 2.92, "refractive_index_at_589_nm": 1.73, "refractive_index_at_589_nm_by_polarisation": {"along a": 1.72, "along b": 1.73, "along c": 1.73}, "birefringence_at_long_wavelengths": 0.016, "birefringence_at_589_nm": 0.017, "abbe_number": 53, "onset_of_direct_absorption_at_1_per_μm_eV": 5.26, "onset_above_band_gap_eV": 1.04, "onset_of_direct_absorption_at_10_per_μm_eV": 6.73, "direct_absorption_at_589_nm_per_μm": 0, "efficiency_of_an_ideal_solar_cell_0.5_μm_thick_by_direct_absorption_percent": 0.0}, "measured": ["Measured: refractive index 1.699 (glaucochroite, at 589 nm, least principal value).", "Measured: refractive index 1.736 (glaucochroite, at 589 nm, greatest principal value).", "Measured: refractive index 1.736 (glaucochroite, olivine type, at 589 nm, greatest principal value, synthetic).", "Measured: refractive index 1.723 (glaucochroite, olivine type, at 589 nm, middle principal value, natural mineral).", "Measured: refractive index 1.735 (glaucochroite, at 589 nm, greatest principal value).", "Measured: refractive index 1.722 (glaucochroite, at 589 nm, middle principal value).", "Measured: refractive index 1.686 (at 589 nm, least principal value, prism method).", "Measured: size of the birefringence 0.055 (glaucochroite, olivine type, single crystal, at 589 nm, slag crystals, slightly off-stoichiometric with minor Mg, polarizing microscope).", "Measured: size of the birefringence 0.051 (glaucochroite, olivine type, at 589 nm, natural mineral)."], "ground_state": {"method": "r²SCAN+U", "program": "dft", "energy_above_hull_meV_per_atom": 0, "magnetic_order": "antiferromagnetic"}, "notes_on_the_results": {"notes": ["Every transition is moved up by 0.98 eV, which makes the least direct gap 4.25 eV, as in HSE06. The band gap in HSE06 is 4.22 eV, and without phonons nothing is absorbed between the two.", "The transition across r²SCAN+U's least direct gap, at Γ, is forbidden or nearly so: its Kane energy 2|p|²/m is under 0.01 eV. The first transition at that point whose mean Kane energy is 1 eV or more lies 2.27 eV higher.", "Direct absorption that is under 1 per μm, but can still matter in a thick piece, begins at the least direct gap of 4.25 eV.", "Some polarisation reaches 1 per μm at 5.11 eV, and at 5.35 eV all of them do, a spread of 0.24 eV. By axis, it is first reached at 5.33 eV along a, 5.35 eV along b and 5.11 eV along c.", "The remaining notes are on the crystal's structure and ground state.", "In rougher runs, whose k-points may differ, another magnetic order has nearly the lowest one's energy, and a gap in r²SCAN+U that is about 0.3 eV narrower."]}, "run_times": {"this_property": ["HSE06 single point with band energies (28 atoms, 18 k-points, bands at 6 k-points, spin-polarised): 2.3 min on 16 vCPUs (AMD EPYC).", "r²SCAN+U single point with independent-particle optics, 2 runs (28 atoms, 120 k-points, spin-polarised): 76 s (1 k-point for the optics, 83 empty bands) and 30 min (120 empty bands) on 16 vCPUs (AMD EPYC).", "Together these used 8.8 vCPU-hours."]}}